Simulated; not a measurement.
{"formula": "Sr2Ag3RuO6", "space_group": "C2/m", "property": "phonon spectrum", "method": {"name": "harmonic phonons by finite displacements in r²SCAN", "program": "Our DFT code for the forces and phonopy 4.13 for the interpolation, with our own scripts for the force constants and sums", "known_error": "In our tests of r²SCAN, 11 of 136 crystals with a measured structure had an imaginary mode, and in 7 crystals whose lowest mode was at 20i to 73i cm⁻¹, VASP's lay within 9 cm⁻¹ of it."}, "notes": ["The force constants are from frozen waves at 6 distinct wavevectors, on a superlattice that is at least 12 Å across.", "The LO–TO splitting is from Born charges and ε∞ found by perturbation theory in our DFT code with PBEsol+U, on the crystal as relaxed in PBEsol+U, with a U of 3.5 eV on Ru, so the longitudinal modes and the highest frequency are less sure than the rest.", "The zone's boundary is listed only where a wave doubles the cell.", "The dispersion's lines are in the reciprocal axes of the conventional cell, and run from Γ up to the wave that doubles the primitive cell. A point with * is interpolated, which is least sure for the lowest branches, and can make a real mode imaginary. At ζ = 0 the longitudinal modes have their shift for that direction.", "A negative frequency is an imaginary one.", "Wavevectors q are in the reciprocal axes of the conventional cell. After ≡ comes the shortest equivalent one.", "The remaining notes are on the crystal's structure and ground state.", "r²SCAN can choose the wrong magnetic order, or give one to a crystal that really has none."], "caution": "Some of these results are doubtful; see the notes after them.", "values": {"has_imaginary_modes": true, "most_imaginary_frequency_cm-1": -29, "most_imaginary_at": "Γ", "highest_frequency_cm-1": 679, "optical_frequencies_at_gamma_cm-1": [-29, 53, 56, 64, 87, 88, 110, 117, 125, 138, 184, 191, 208, 225, 242, 273, 288, 326, 338, 351, 354, 389, 397, 402, 407, 409, 490, 545, 550, 551, 566, 573, 657], "frequencies_at_zone_boundary_cm-1": {"q = (0, 0, 1/2)": [-24, 28, 33, 49, 62, 65, 67, 68, 100, 111, 134, 141, 169, 186, 191, 209, 210, 215, 243, 317, 321, 342, 345, 349, 382, 393, 398, 406, 406, 505, 531, 546, 573, 581, 618, 679], "q = (1, 0, 0) ≡ (0, 1, 0)": [25, 40, 47, 49, 58, 61, 64, 87, 112, 122, 123, 125, 142, 152, 180, 182, 242, 243, 270, 295, 311, 323, 345, 347, 393, 393, 421, 430, 469, 492, 542, 551, 569, 573, 576, 656], "q = (1/2, 1/2, 1/2)": [33, 43, 56, 60, 64, 84, 94, 101, 113, 114, 117, 124, 142, 146, 191, 195, 225, 235, 248, 297, 315, 320, 348, 352, 380, 397, 423, 427, 467, 480, 540, 550, 563, 575, 581, 670], "q = (1, 0, 1/2) ≡ (0, 1, 1/2)": [40, 54, 59, 63, 66, 80, 101, 102, 114, 118, 118, 134, 135, 149, 190, 201, 212, 231, 243, 312, 316, 321, 341, 347, 381, 389, 416, 434, 469, 492, 542, 544, 561, 575, 582, 677], "q = (1/2, 1/2, 0)": [43, 45, 50, 54, 57, 71, 78, 100, 110, 118, 119, 120, 138, 158, 183, 185, 226, 250, 253, 301, 305, 334, 335, 347, 395, 397, 416, 442, 469, 480, 540, 561, 568, 571, 574, 666]}, "dispersion_cm-1": {"(ζ, 0, 0)": {"ζ = 0": [-29, 0, 0, 0, 53, 56, 64, 87, 89, 110, 117, 125, 138, 184, 191, 208, 236, 242, 273, 288, 326, 338, 354, 360, 389, 397, 407, 409, 458, 490, 545, 551, 556, 566, 608, 657], "ζ = 1/2*": [40, 46, 54, 56, 57, 69, 77, 99, 105, 111, 119, 132, 141, 157, 170, 209, 215, 250, 254, 301, 305, 331, 337, 347, 390, 400, 413, 458, 458, 480, 541, 559, 567, 568, 578, 666], "ζ = 1": [25, 40, 47, 49, 58, 61, 64, 87, 112, 122, 123, 125, 142, 152, 180, 182, 242, 243, 270, 295, 311, 323, 345, 347, 393, 393, 421, 430, 469, 492, 542, 551, 569, 573, 576, 656]}, "(0, ζ, 0)": {"ζ = 0": [-29, 0, 0, 0, 53, 56, 64, 88, 88, 110, 117, 125, 138, 184, 191, 225, 226, 242, 273, 288, 326, 338, 351, 357, 389, 397, 402, 409, 471, 490, 545, 550, 566, 573, 576, 657], "ζ = 1/2*": [5, 20, 39, 47, 55, 58, 69, 93, 97, 110, 118, 139, 141, 154, 166, 219, 236, 243, 271, 291, 324, 324, 348, 349, 393, 398, 412, 416, 468, 494, 546, 548, 568, 573, 577, 657], "ζ = 1": [25, 40, 47, 49, 58, 61, 64, 87, 112, 122, 123, 125, 142, 152, 180, 182, 242, 243, 270, 295, 311, 323, 345, 347, 393, 393, 421, 430, 469, 492, 542, 551, 569, 573, 576, 656]}, "(0, 0, ζ)": {"ζ = 0": [-29, 0, 0, 0, 53, 56, 64, 87, 88, 110, 119, 125, 138, 184, 191, 208, 225, 242, 273, 288, 326, 338, 351, 354, 389, 397, 402, 407, 414, 490, 545, 551, 566, 573, 637, 657], "ζ = 1/4*": [-28, 18, 21, 53, 59, 64, 78, 78, 86, 106, 128, 134, 135, 187, 189, 208, 218, 243, 253, 302, 323, 343, 348, 349, 385, 395, 399, 406, 410, 498, 540, 545, 573, 575, 625, 670], "ζ = 1/2": [-24, 28, 33, 49, 62, 65, 67, 68, 100, 111, 134, 141, 169, 186, 191, 209, 210, 215, 243, 317, 321, 342, 345, 349, 382, 393, 398, 406, 406, 505, 531, 546, 573, 581, 618, 679]}}, "density_of_states": {"bin_width_cm-1": 40, "percent_of_modes": [3, 14, 10, 10, 3, 6, 4, 5, 9, 5, 6, 3, 3, 6, 8, 0, 3], "percent_imaginary": 0.3}, "mean_frequency_cm-1": null, "zero_point_energy_meV_per_atom": null, "vibrational_entropy_J_per_K_mol_atoms": null, "isochoric_heat_capacity_J_per_K_mol_atoms": null}, "structure": {"cell": {"a": 6.035, "b": 10.613, "c": 6.568, "beta": 108.94}, "sites": [["Ag", "2a", 0, 0, 0], ["Ag", "4g", 0, 0.3655, 0], ["Sr", "4h", 0, 0.1672, 0.5], ["Ru", "2d", 0, 0.5, 0.5], ["O", "4i", 0.1653, 0, 0.3272], ["O", "8j", 0.0733, 0.3646, 0.3275]], "relaxed_in": "r²SCAN", "starting_structure": "a calculated one from the Alexandria database"}, "ground_state": {"method": "r²SCAN", "program": "our DFT code", "energy_above_hull_meV_per_atom": 38, "magnetic_order": "antiferromagnetic"}, "notes_on_the_results": {"notes": ["There are imaginary modes at 2 of the 6 wavevectors that were calculated. The lowest calculated mode is 29i cm⁻¹ at Γ. It has 56% of its kinetic energy on Sr, 34% on Ag and 10% on O. Sr moves furthest. So the crystal would distort at 0 K, unless zero-point motion prevents it. Heat can make such a structure stable, which harmonic phonons can't show.", "The optical frequencies at Γ are without the shift of the longitudinal modes, which takes none above the highest.", "The sums over the modes don't count as values, since they need every mode to be real. With every imaginary mode, which is 0.3% of all, taken as a real one of the same size, the sums over the zone give a mean frequency of 279 cm⁻¹, a zero-point energy of 51.9 meV per atom, and at 298 K an entropy of 27.6 and a heat capacity of 20.7 J/(K·mol of atoms). The lowest gap in the spectrum runs from 273 to 288 cm⁻¹.", "The forces are those of its calculated antiferromagnetic order at 0 K.", "The remaining notes are on the crystal's structure and ground state.", "Without a U, the gap in r²SCAN of a compound with moments on an open d shell can be several times too narrow.", "The ground state leaves out spin–orbit coupling, which is strong on Ru, and can change or remove the moments, and with them the order and any gap."]}, "run_times": {"this_property": ["Our DFT code, r²SCAN single point, 100 runs (spin-polarised): from 55 s (24 atoms, 128 k-points) to 5.3 min (48 atoms, 64 k-points) on 16 vCPUs, summing to 3.7 h.", "Our DFT code, PBEsol+U single point (24 atoms, 30 k-points, spin-polarised): 36 s on 4 vCPUs (AMD EPYC).", "Our DFT code, PBEsol+U single point, 2 runs (24 atoms, spin-polarised): 29 s (128 k-points) and 35 s (120 k-points) on 16 vCPUs (AMD EPYC).", "Our DFT code, PBEsol+U relaxation (24 atoms, 50 k-points, spin-polarised, 5 steps): 27 s on 16 vCPUs (AMD EPYC).", "Our DFT code, PBEsol+U single point with band energies, 2 runs (24 atoms, 120 k-points, spin-polarised): 30 s (bands at 5 k-points) and 56 s (bands at 119 k-points) on 16 vCPUs (AMD EPYC).", "Our DFT code, PBEsol+U DFPT permittivity and Born charges with their ground state (24 atoms, 75 k-points, further k-points of its own for the field's response, spin-polarised): 3.4 min on 16 vCPUs (AMD EPYC).", "phonopy, phonon spectrum and thermal properties from given force constants (12 atoms): 6 s on 4 vCPUs (AMD EPYC).", "phonopy, phonon density of states from given force constants (12 atoms): 4 s on 4 vCPUs (AMD EPYC).", "phonopy, phonon dispersion from given force constants (12 atoms): 2 s on 4 vCPUs (AMD EPYC).", "Together these used 61 vCPU-hours."]}}